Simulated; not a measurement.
{"formula": "Co2B2O5", "space_group": "P-1", "property": "pair of antisites", "of": {"defect": "B and Co on each other's sites", "ends_as": "another defect, in which an exchanged atom lies far from the site that it was given", "charge": 0}, "method": {"name": "r²SCAN+U (U = 2.3 eV on Co) supercell, relaxed in a fixed cell", "program": "dft", "known_error": "It wasn't checked against measurement; in our tests larger cells changed it by up to 0.52 eV, and may change it by more where the two atoms aren't neighbours or leave their sites."}, "notes": ["Two nearby atoms of unlike elements, from among B and Co, were exchanged in an antiferromagnetic supercell of 108 atoms that repeats every 9.5 Å, and all atoms were relaxed in the fixed cell.", "Only the neutral defect was calculated, though in a crystal with a gap a charged one may cost less.", "An element's sites are numbered in the order in which the structure lists them.", "The remaining notes are on the crystal's structure and ground state.", "In our tests on oxides, the gap in r²SCAN with a U missed measured ones by 0.5 eV on average, and was about as often too wide as too narrow.", "r²SCAN+U can choose the wrong magnetic order, or give one to a crystal that really has none."], "caution": "Some of these results are doubtful; see the notes after them.", "structure": {"cell": {"a": 3.173, "b": 6.168, "c": 9.256, "alpha": 104.41, "beta": 90.57, "gamma": 92.02}, "sites": [["Co", "2i", 0.2284, 0.2175, 0.3593], ["Co", "2i", 0.2633, 0.6278, 0.8996], ["B", "2i", 0.1652, 0.1176, 0.8296], ["B", "2i", 0.1994, 0.6823, 0.354], ["O", "2i", 0.0617, 0.8618, 0.2992], ["O", "2i", 0.2416, 0.4783, 0.2558], ["O", "2i", 0.238, 0.3011, 0.945], ["O", "2i", 0.271, 0.7209, 0.5017], ["O", "2i", 0.2834, 0.9057, 0.8173]], "relaxed_in": "r²SCAN+U (U = 2.3 eV on Co)", "starting_structure": "a measured one from the Crystallography Open Database"}, "values": {"energy_to_exchange_two_nearby_atoms_eV": 3.09}, "ground_state": {"method": "r²SCAN+U", "program": "dft", "energy_above_hull_meV_per_atom": 24, "magnetic_order": "antiferromagnetic"}, "notes_on_the_results": {"notes": ["The cheapest pair is B2–Co1 (2.88 Å), whose exchange takes 3.09 eV.", "The exchanged B ends 1.3 Å from the site that it was given, so the energy is that of what the swap turns into, and not of a plain pair of antisites. The distances that shorten by 0.4 Å or more, to under 3.6 Å, are 3 B–O from 2.03 to 1.50 Å, 1 B–O from 3.05 to 1.52 Å, 1 Co–O from 3.01 to 2.12 Å, 1 B–Co from 2.88 to 2.42 Å, 1 B–Co from 3.07 to 2.54 Å, 1 B–Co from 3.17 to 2.66 Å and 23 more, which may include new bonds. In all, 1 B and 1 Co move by 0.7 to 1.3 Å.", "The exchanged atoms' moments: Co +2.4 μB, against +2.6 on its own site. Each is counted in a sphere whose size follows the atom's shortest bond, so part of a change can come from that. The crystal's gap in r²SCAN+U is 3.36 eV, and the swap leaves no level deep in it, and no free electrons or holes. Its empty levels lie down to about 0.2 eV under the conduction band.", "With a U, electrons can settle in several states. Those beside the swap weren't fully searched, and no start moved an electron between atoms, so a lower state may have been missed.", "A learned potential (PET-OMat) gave DFT its first guesses, and found no other low minimum by pushing the atoms around this pair, leaving aside any in which it goes back. Also relaxed: B2–Co1 (3.12 Å), 0.11 eV higher; B2–Co1 (2.93 Å) from its first guess, 0.38 eV higher; B1–Co2 (2.98 Å), 0.76 eV higher; B2–Co1 (2.93 Å) from a pushed guess, 0.81 eV higher; B2–Co1 (3.29 Å), 0.92 eV higher; B2–Co2 (2.97 Å), 1.02 eV higher. Further pairs were relaxed only with that potential, which puts B2–Co2 (3.19 Å), B1–Co2 (3.13 Å), B1–Co2 (3.27 Å) and 2 more higher, though it can misrank them."]}, "run_times": {"this_property": ["The learned potential PET-OMat, relaxations of a supercell with an antisite pair (108 atoms, 11 defect positions): 2.3 min on 16 vCPUs (Intel Xeon).", "r²SCAN+U relaxation in a fixed cell, 9 runs (108 atoms, 8 k-points, spin-polarised): from 3.6 min to 16 min (both of those: 7 steps) on 16 vCPUs (Intel Xeon), summing to 63 min.", "r²SCAN+U single point, 11 runs (spin-polarised): from 9 s (36 atoms, 24 k-points) to 5.0 min (108 atoms, 18 k-points) on 16 vCPUs, summing to 30 min.", "Together these used 26 vCPU-hours.", "Its runs, timed or not, include those on the perfect crystal."]}}